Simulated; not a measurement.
{"property": "binding energies and charge levels of a defect pair", "host": "bulk hexagonal BN", "formula": "BN", "space_group": "P6_3/mmc", "defect": "Be on a site of B next to an interstitial H", "symbol": "Be_B–H_i", "method": "The defects' values and the gaps are calculated by DFT, and not measured. The main ones are the hybrid HSE06's, with PBE0's and r²SCAN's beside them where those were obtained. The program is the DFT code, a plane-wave PAW code, at 420 eV, with one mean-value k-point in each supercell. In every functional the cell is held at the measured lattice, and the host's sites and the distances between them are r²SCAN's. At each charge r²SCAN relaxed many starts in the small cell (sites, bonds made or broken, spins and random moves), and the best of those in the main cell. HSE06 then relaxed the best few at the charges that might be stable, with further starts where a carrier might settle on one atom. PBE0, whose gap is wider, relaxed HSE06's lowest states again. Charged cells have Kumagai and Oba's correction (Phys. Rev. B 89, 195205), by our own code, with the static permittivity. Band edges are the perfect crystal's in the same functional, a hybrid's from a coarse mesh plus r²SCAN's change to a fine one, and they aren't shifted to the measured gap. As a check of the size, r²SCAN's lowest structures were relaxed again in the large cell. There is no spin–orbit coupling, dispersion term or vibrational energy. Each run's spin is collinear and fixed. Open shells with no net spin were tried only on dangling bonds in a covalent crystal, or where some moments had turned over by themselves. Holes on separate anions were mostly tried only with parallel spins, so their net spin is undecided.", "known_error": "Against 60 measured levels of pairs, most of them in Si and none a deep one in an oxide, this method's HSE06 missed by 0.09 eV on average and by at most 0.42, so close levels or spins may be in the wrong order, and 14 of the 60 came out metastable or at or beyond a band's edge. Against 18 measured binding energies HSE06 missed by 0.21 eV on average and by at most 0.74, nearly always binding too strongly. Other functionals' values weren't checked against measurements. Levels in wide-gap oxides and nitrides are probably less sure, since they move with the share of exact exchange. The large cell moved about 95% of r²SCAN's levels and bindings by 0.09 eV or less, though it tends to move a layered host's further. Searching 61 defects again, with three times the random moves, found a lower state in HSE06 for 5 of them, by 0.2 to 0.5 eV, and at 7 of 183 stable charges.", "definitions": "The two parts are nearest neighbours of their kinds of site, and an interstitial lies beside its partner or on an atom beside it. A binding energy is the separate parts' energy less the pair's, so it's positive where they attract. At a fixed charge the parts share it in the cheapest way that their counted states allow, which may leave a hole (h⁺) or an electron (e⁻) to the crystal. At a given Fermi level each has its own stable charge, and electrons come and go at that level. A neutral defect is the lowest of its neutral state and its charged ones with their carriers given to the crystal, at the band's edge or self-trapped. Each charge has the lowest sites, shape and spin that were found for it, so a level may join states on unlike sites. Levels are thermodynamic. Stable charges, structures and unlabelled values are HSE06's. A level at or just beyond an edge is of a localised state, and may lie inside the real gap, above all where HSE06's is too narrow. Another functional's values are for the same charges, from its own valence band, and may lie outside its own gap. They're left out where no such state was obtained in it, or its lowest isn't counted. A state isn't counted if a carrier has over 30% of its weight spread on the far half of the atoms, so shallow, hydrogen-like levels are missing, and such a donor or acceptor shows as charged across the gap. Nor is one in which the host breaks down at an extreme charge, by joining its anions with more holes than the parts bring or by further atoms leaving their sites, though most that have a milder charge's shape do count, as do most pairs with v_O at +2. Such states weren't searched in full. A state's energy is its cell's less the perfect cell's, with its electrons exchanged at the valence band's top and no reservoir for its atoms. Its nearest atoms are in Å from its middle. An atom's moment is the spin in its share of the cell, which can be a neighbour's dangling bond's. A small v is a vacancy.", "notes_with_values_in_HSE06_unless_they_name_another_method": ["Some of these results are doubtful; see the notes after them."], "band_gap_eV": {"HSE06": 5.55, "PBE0": 6.3, "r2SCAN": 4.79}, "binding_energies": {"at_fixed_charge": [{"reaction": "Be_B(-1) + H_i(+1) → Be_B–H_i(0)", "binding_eV": {"HSE06": 1.85, "PBE0": 1.86, "r2SCAN": 1.84, "r2SCAN_in_the_large_cell": 1.91}}, {"reaction": "Be_B(-1) + H_i(-1) → Be_B–H_i(-2)", "binding_eV": {"HSE06": -0.51, "PBE0": -0.51, "r2SCAN": -0.5, "r2SCAN_in_the_large_cell": -0.48}}], "by_fermi_level_in_HSE06": [{"fermi_level": "the valence band's top", "reaction": "Be_B(0) + H_i(+1) + e⁻ → Be_B–H_i(0)", "binding_eV": {"HSE06": 1.17}}, {"fermi_level": "mid-gap", "reaction": "Be_B(-1) + H_i(+1) → Be_B–H_i(0)", "binding_eV": {"HSE06": 1.85}}, {"fermi_level": "the conduction band's bottom", "reaction": "Be_B(-1) + H_i(-1) → Be_B–H_i(-2)", "binding_eV": {"HSE06": -0.51}}], "between_neutral_defects_in_HSE06": {"binding_eV": {"HSE06": 4.78}, "with_their_carriers_in_the_crystal": []}}, "stable_charges_in_HSE06": [0, -2], "charge_transition_levels": [{"transition": "(0/-2)", "above_valence_band_eV": {"HSE06": 4.23, "PBE0": 4.6, "r2SCAN": 3.63, "r2SCAN_in_the_large_cell": 3.65}, "below_conduction_band_in_HSE06_eV": 1.32}], "levels_of_metastable_charges_between": [{"transition": "(0/-1)", "above_valence_band_eV": {"HSE06": 5.22, "r2SCAN": 4.52}, "below_conduction_band_in_HSE06_eV": 0.33}, {"transition": "(-1/-2)", "above_valence_band_eV": {"HSE06": 3.24, "r2SCAN": 2.73}, "below_conduction_band_in_HSE06_eV": 2.31}], "parts_alone": {"Be_B": {"stable_charges_in_HSE06": [0, -1], "charge_transition_levels": [{"transition": "(0/-1)", "above_valence_band_eV": {"HSE06": 0.69, "PBE0": 1.04, "r2SCAN": 0.45, "r2SCAN_in_the_large_cell": 0.55}, "below_conduction_band_in_HSE06_eV": 4.87}]}, "H_i": {"stable_charges_in_HSE06": [1, -1], "charge_transition_levels": [{"transition": "(+1/-1)", "above_valence_band_eV": {"HSE06": 3.05, "PBE0": 3.42, "r2SCAN": 2.46, "r2SCAN_in_the_large_cell": 2.46}, "below_conduction_band_in_HSE06_eV": 2.5}], "levels_of_metastable_charges_between": [{"transition": "(+1/0)", "above_valence_band_eV": {"HSE06": 3.61, "PBE0": 4.0, "r2SCAN": 2.9, "r2SCAN_in_the_large_cell": 2.89}, "below_conduction_band_in_HSE06_eV": 1.94}, {"transition": "(0/-1)", "above_valence_band_eV": {"HSE06": 2.48, "PBE0": 2.85, "r2SCAN": 2.02, "r2SCAN_in_the_large_cell": 2.03}, "below_conduction_band_in_HSE06_eV": 3.07}]}}, "states": [{"method": "HSE06", "charge": 1, "stable_for_fermi_levels_eV": null, "net_spin_μB": 1, "structure": "One Be lies 0.91 Å from a 3-fold site of B, with 4 N at 1.60 to 2.01 Å and 1 H at 1.92 Å. One H lies between the sites, with 1 N at 1.02 Å. Those two atoms are 1.92 Å apart. Its largest moments, in μB, are 0.59 on N.", "energy_eV": {"HSE06": 49.155}, "of_which_Kumagai_Oba_correction_eV": 0.33}, {"method": "HSE06", "charge": 0, "stable_for_fermi_levels_eV": [0.0, 4.23], "net_spin_μB": 0, "structure": "One Be lies on a 3-fold site of B, with 3 N at 1.53 to 1.65 Å and 1 H at 1.86 Å. One H lies between the sites, with 1 N at 1.03 Å. Those two atoms are 1.86 Å apart.", "energy_eV": {"HSE06": 49.054}, "of_which_Kumagai_Oba_correction_eV": 0, "nearest_atoms": ["Be 0.00 0.58 0.73", "H 0.00 -0.58 -0.73", "N 0.00 -0.99 0.21", "N -1.35 1.31 0.63", "N 1.35 1.31 0.63"]}, {"method": "HSE06", "charge": -1, "stable_for_fermi_levels_eV": null, "net_spin_μB": 1, "structure": "One H lies between the sites, with 1 B at 1.42 Å and 1 N at 1.69 Å. One Be lies on a 3-fold site of B, with 3 N at 1.54 to 1.57 Å. Those two atoms are 2.26 Å apart. Its largest moments, in μB, are 0.36 on H and 0.17 on N.", "energy_eV": {"HSE06": 54.275}, "of_which_Kumagai_Oba_correction_eV": 0.318}, {"method": "HSE06", "charge": -2, "stable_for_fermi_levels_eV": [4.23, 5.55], "net_spin_μB": 0, "structure": "One H lies between the sites, with 1 B at 1.21 Å. One Be lies on a 3-fold site of B, with 3 N at 1.56 to 1.57 Å. Those two atoms are 2.46 Å apart.", "energy_eV": {"HSE06": 57.513}, "of_which_Kumagai_Oba_correction_eV": 1.314, "nearest_atoms": ["H -0.59 0.36 -1.02", "Be 0.59 -0.36 1.02", "B -0.61 0.37 -2.22", "N 0.61 -1.91 0.89", "N 1.94 0.40 0.89", "N -0.75 0.41 1.28"]}], "search": {"charges_tried": [-4, -3, -2, -1, 0, 1, 2], "r2SCAN_relaxations_in_the_small_cell": 245, "r2SCAN_relaxations_in_the_main_cell": 23, "HSE06_relaxations": 10}, "host_crystal": {"lattice": "measured (Wyckoff, Crystal Structures, volume 1, 1963), with the atoms relaxed in r²SCAN", "primitive_cell_Å": ["2.5040 0.0000 0.0000", "-1.2520 2.1685 0.0000", "0.0000 0.0000 6.6610"], "atoms_Å": ["B 0.0000 1.4457 1.6652", "B 1.2520 0.7228 4.9958", "N 0.0000 1.4457 4.9958", "N 1.2520 0.7228 1.6652"], "static_permittivity_in_r2SCAN_xx_yy_zz": [6.2, 6.2, 3.1], "supercells": {"small": {"atoms": 96, "nearest_image_Å": 10}, "main": {"atoms": 168, "nearest_image_Å": 12.8, "matrix": [[-2, 3, -1], [-2, 3, 1], [5, 3, -1]], "k_point": [0.23, 0.27, 0.25]}, "large": {"atoms": 344, "nearest_image_Å": 15.9}}}, "notes_on_the_results": {"notes_with_values_in_HSE06_unless_they_name_another_method": ["No state of Be_B–H_i(-3) was found, as each relaxation that ended had changed it into other defects or distorted the whole cell.", "No state of H_i(-2) was found, as each relaxation that ended had changed it into other defects or distorted the whole cell."]}, "run_times": ["search of many r²SCAN relaxations, four at a time, in the small cell, 11 runs (96 to 97 atoms): 193 to 865 s each on 16 vCPUs (AMD EPYC).", "r²SCAN relaxation, in the main cell, 24 runs: 37 to 142 s each on 8 vCPUs (AMD EPYC).", "HSE06 band edges, in the primitive cell (4 atoms): 6 s on 32 vCPUs (AMD EPYC).", "r²SCAN band edges, in the primitive cell, 2 runs (4 atoms): 7 s each on 32 vCPUs (AMD EPYC).", "HSE06 relaxation, in the main cell, 11 runs: 5 to 19 s each on one H100.", "r²SCAN relaxation, in the large cell, 4 runs: 4 to 7 s each on one H100.", "PBE0 relaxation, in the main cell, 4 runs: 5 to 10 s each on one H100.", "PBE0 band edges, in the primitive cell (4 atoms): 7 s on 32 vCPUs (AMD EPYC)."]}